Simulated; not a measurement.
{"material": "amorphous SiO₂/largely crystalline HfO₂ with an oxide layer of 75% Al and 25% Sc", "family": "dipole layers between amorphous silica and largely crystalline hafnia", "design": {"dopant": "Sc", "codopant": "Al", "share": 75}, "added_cations_1e14_per_cm2": {"Al": 5.44, "Sc": 1.81}, "method": "Learned potentials made this structure. NEP89 quenched the two films, and PET-MAD relaxed them, and then, with every mass set to 25 u, melted the middle of the stack at 5000 K, held it at 3200 K for 4.5 ps, cooled it to 1400 K in 9 ps and then to 100 K, and relaxed it. r²SCAN at 500 eV (PAW, Γ point, dipole correction) then relaxed it for up to 12 steps, towards 0.12 eV/Å. Atoms tagged 0 stayed where the potentials put them, and those tagged 2 moved as one body. The undoped stacks' and crystalline oxides' values were calculated beforehand in the DFT code, with the same PAW files. A threshold shift is the vacuum step of a blank, which is the same stack with a layer of HfO₂, less this stack's.", "check_against_measurements": "This method missed its check: for six elements, differences between mean shifts were 0.32 V off, where 0.25 was allowed and predicting no change gives 0.44. That supports a large change's direction, and not its size. The other quantities are unchecked. Measured with Al alone, in other stacks: +40 mV for each 10¹⁴/cm² (Suarez-Segovia et al., IEEE Electron Device Letters), and +0.12 V for 0.56 nm of its oxide (Zheng et al., IEEE Transactions on Electron Devices, 2022). Measured with Sc alone, in other stacks: −0.05 V for a whole film of its oxide, with fixed charge taken out (Adachi et al., ECS Transactions 11(4), 157, 2007).", "limits": "There is no silicon channel, gate metal or fixed charge, and the layer was put at the interface by hand. The potentials have no explicit long-range electrostatics. PET-MAD's energies favour large dipoles more than r²SCAN's do, so it probably exaggerates differences between layers. The slab's free faces can set its gap. The melt's height is fixed by an assumed volume for each oxide, which the added thickness mostly repeats.", "note": "This is one small glass. Its step scatters from glass to glass by 0.6 to 1.2 V, depending on the layer, so only the mean of many is a prediction. A state's shares are as the DFT code divides it among the atoms, and another division would give other shares.", "zero_of_the_shifts": "The blank only adds HfO₂ to HfO₂, which should shift nothing, yet its vacuum step lies 0.26 ± 0.05 V from that of the stack with no layer, for an unknown cause. So the zero of these shifts is unsure by about that much, and those from the blank were mostly more negative than the measured ones.", "threshold_shift_of_all_cells_V": {"mean": 0.098, "standard_error": 0.076, "cells": 128, "mean_from_the_stack_with_no_layer": 0.363}, "r2SCAN": {"vacuum_step_hafnia_less_silica_eV": -1.166, "slab_gap_eV": 3.858, "highest_filled_state_shares": {"O": 0.96, "Si": 0.0, "Hf": 0.04, "Al": 0.0, "Sc": 0.0}, "lowest_empty_state_shares": {"O": 0.41, "Si": 0.0, "Hf": 0.59, "Al": 0.0, "Sc": 0.0}, "threshold_shift_V": -0.1, "largest_force_left_eV_per_angstrom": 0.097, "dopants": {"Al": {"effective_coordination_number": 4.26, "oxygen_bond_angstrom": 1.825, "share_of_its_oxygens_on_Si": 0.35, "share_of_its_oxygens_on_Hf": 0.65}, "Sc": {"effective_coordination_number": 4.88, "oxygen_bond_angstrom": 2.092, "share_of_its_oxygens_on_Si": 0.8, "share_of_its_oxygens_on_Hf": 0.3}}, "Si_O_Si_bridges": 41, "oxygens_on_one_Si": 14, "O_O_bonds": 0}, "structure_from_the_learned_potentials": {"cell_angstrom": [10.5, 10.5, 28.0], "elements": "O O Si O O O O O O Si Si O Si Si Si O O O Si O O O Si O O O Si Si O O Si O O O Si O Si O O Si O O O O O Si O Si O Si Si O O Si Si Si O O O O O Si O O O O Si Si O O O O Hf O O Hf Hf O O Hf O O O Hf O O O O O O O O O Hf O O O Hf Hf O O Hf O Hf O O Hf O Hf O Hf O O O Hf O Hf Hf O O O O O Hf Hf O Hf Hf Hf Hf O O O O O O Hf O O O O Hf O O O Al O Al Sc Al O Al Sc O O O Al O O O O Al O O", "tags": "01111011100000101111101111100001011011100010001001100011011011101101010121122121111122211211222211222111122221212111122222112112111111221122222211111111111111111111", "positions_angstrom": [[4.499, 5.243, 7.828], [1.956, 2.675, 9.508], [6.577, 2.369, 13.682], [6.842, 7.334, 12.213], [5.321, 5.238, 12.838], [5.368, 9.921, 7.658], [6.836, 3.712, 16.547], [9.947, 3.194, 9.381], [0.227, 6.75, 9.652], [0.792, 3.009, 8.479], [7.914, 2.068, 6.205], [8.447, 5.785, 8.338], [2.76, 0.124, 5.464], [0.438, 2.083, 5.694], [9.116, 6.444, 9.652], [2.792, 8.955, 5.051], [3.648, 1.025, 13.86], [7.68, 10.089, 11.231], [1.398, 6.159, 10.631], [8.471, 7.914, 9.925], [10.274, 9.871, 10.9], [0.823, 3.657, 5.31], [5.448, 6.554, 11.939], [6.188, 1.051, 9.658], [9.234, 8.227, 12.432], [6.46, 1.856, 12.153], [3.175, 2.786, 10.545], [3.788, 9.513, 7.852], [1.086, 4.467, 7.76], [6.609, 2.054, 5.2], [2.963, 7.455, 5.882], [5.287, 6.241, 10.331], [4.731, 3.863, 5.574], [5.383, 3.265, 14.441], [4.209, 5.384, 9.437], [4.02, 1.155, 5.046], [2.555, 2.077, 13.354], [1.601, 6.963, 12.024], [5.446, 9.313, 15.345], [8.201, 5.135, 6.881], [9.337, 1.757, 5.451], [6.716, 5.608, 6.312], [2.618, 9.758, 12.023], [8.079, 3.522, 6.909], [2.84, 0.066, 7.083], [6.01, 0.874, 8.074], [4.235, 3.86, 10.007], [5.057, 2.26, 5.732], [9.622, 5.495, 6.111], [9.926, 3.986, 10.823], [6.408, 0.546, 11.169], [3.342, 8.028, 7.359], [1.396, 0.926, 5.004], [5.08, 5.308, 6.299], [3.613, 10.22, 10.849], [7.961, 7.698, 13.318], [7.493, 1.018, 7.395], [4.289, 7.559, 12.53], [3.696, 1.274, 10.5], [1.676, 6.366, 5.898], [2.764, 6.047, 9.76], [6.903, 10.054, 15.148], [8.89, 5.264, 10.77], [4.261, 6.503, 5.501], [3.515, 9.437, 9.458], [0.903, 4.66, 11.036], [0.707, 5.04, 6.248], [8.916, 9.052, 11.004], [0.707, 1.94, 7.276], [2.948, 3.067, 12.135], [5.08, 1.998, 7.345], [5.119, 10.084, 11.628], [8.981, 4.682, 21.457], [3.895, 3.377, 16.602], [6.434, 1.022, 14.601], [3.73, 2.096, 22.562], [7.23, 2.096, 22.564], [8.936, 5.061, 17.131], [5.479, 6.045, 22.938], [1.709, 8.488, 16.13], [5.591, 4.201, 19.222], [3.809, 8.495, 17.362], [9.344, 7.178, 18.809], [8.328, 4.805, 15.302], [0.226, 8.819, 21.181], [8.982, 3.24, 22.986], [3.729, 8.818, 21.178], [8.224, 6.492, 14.329], [7.955, 2.048, 18.546], [3.734, 6.096, 20.979], [5.33, 6.321, 15.524], [1.403, 7.299, 18.519], [7.224, 8.817, 21.18], [8.974, 9.931, 21.464], [7.228, 6.098, 20.979], [8.975, 0.796, 22.937], [2.781, 2.064, 18.479], [0.206, 5.509, 18.378], [5.477, 9.935, 21.467], [7.234, 3.568, 21.171], [1.979, 3.238, 22.98], [0.113, 8.789, 18.927], [5.483, 10.135, 19.295], [7.518, 3.91, 18.465], [9.156, 4.582, 19.425], [0.23, 6.099, 20.977], [5.482, 4.684, 21.456], [5.478, 0.8, 22.943], [0.226, 7.342, 22.567], [2.112, 9.674, 19.313], [3.728, 7.342, 22.567], [5.472, 7.394, 19.547], [8.974, 8.486, 22.991], [3.785, 5.887, 17.928], [10.098, 2.403, 13.842], [1.884, 4.71, 19.386], [7.374, 7.768, 19.222], [0.228, 2.095, 22.561], [1.977, 6.043, 22.933], [3.732, 3.567, 21.169], [1.978, 0.796, 22.934], [0.226, 0.848, 20.978], [2.865, 5.477, 14.307], [7.111, 0.357, 18.278], [7.224, 7.342, 22.568], [0.062, 1.608, 15.993], [1.898, 2.189, 16.552], [1.977, 9.93, 21.462], [3.574, 7.377, 19.101], [3.639, 4.04, 18.543], [1.272, 4.18, 16.965], [8.607, 9.612, 19.267], [0.072, 9.509, 17.128], [2.866, 8.305, 14.482], [3.735, 0.848, 20.98], [1.977, 8.485, 22.99], [3.641, 0.247, 18.363], [7.97, 3.116, 14.078], [7.225, 0.848, 20.981], [0.23, 3.568, 21.167], [5.475, 8.489, 22.996], [1.981, 4.682, 21.456], [8.978, 6.045, 22.936], [5.48, 3.242, 22.982], [0.519, 9.355, 14.747], [1.35, 5.001, 15.327], [1.022, 6.646, 15.979], [2.791, 6.968, 13.287], [4.126, 9.612, 13.597], [5.44, 2.635, 16.196], [9.364, 0.58, 13.966], [9.871, 10.472, 15.647], [0.524, 9.897, 12.733], [5.47, 1.202, 17.277], [2.598, 0.257, 16.625], [10.214, 4.377, 14.708], [5.292, 7.825, 16.425], [7.99, 10.402, 16.344], [7.59, 9.045, 14.126], [1.156, 1.334, 12.935], [9.633, 2.993, 12.02], [4.67, 5.088, 14.464], [6.754, 8.183, 17.422], [1.942, 2.987, 14.6]]}, "structure_after_r2SCAN": {"cell_angstrom": [10.5, 10.5, 28.0], "elements": "O O Si O O O O O O Si Si O Si Si Si O O O Si O O O Si O O O Si Si O O Si O O O Si O Si O O Si O O O O O Si O Si O Si Si O O Si Si Si O O O O O Si O O O O Si Si O O O O Hf O O Hf Hf O O Hf O O O Hf O O O O O O O O O Hf O O O Hf Hf O O Hf O Hf O O Hf O Hf O Hf O O O Hf O Hf Hf O O O O O Hf Hf O Hf Hf Hf Hf O O O O O O Hf O O O O Hf O O O Al O Al Sc Al O Al Sc O O O Al O O O O Al O O", "tags": "01111011100000101111101111100001011011100010001001100011011011101101010121122121111122211211222211222111122221212111122222112112111111221122222211111111111111111111", "positions_angstrom": [[4.499, 5.243, 7.828], [1.953, 2.633, 9.494], [6.493, 2.237, 13.632], [6.869, 7.221, 12.121], [5.457, 5.07, 12.749], [5.368, 9.921, 7.658], [6.719, 3.36, 16.409], [9.939, 3.191, 9.355], [0.229, 6.679, 9.651], [0.792, 3.009, 8.479], [7.914, 2.068, 6.205], [8.447, 5.785, 8.338], [2.76, 0.124, 5.464], [0.438, 2.083, 5.694], [9.116, 6.396, 9.656], [2.792, 8.955, 5.051], [3.541, 0.881, 13.873], [7.696, 10.019, 11.18], [1.386, 6.085, 10.636], [8.468, 7.866, 9.877], [10.297, 9.771, 10.819], [0.823, 3.657, 5.31], [5.486, 6.417, 11.887], [6.18, 1.014, 9.653], [9.238, 8.15, 12.372], [6.403, 1.702, 12.13], [3.181, 2.697, 10.514], [3.788, 9.513, 7.852], [1.086, 4.467, 7.76], [6.609, 2.054, 5.2], [2.963, 7.455, 5.882], [5.311, 6.15, 10.282], [4.731, 3.863, 5.574], [5.271, 3.096, 14.33], [4.208, 5.306, 9.428], [4.02, 1.155, 5.046], [2.469, 1.92, 13.285], [1.576, 6.923, 12.011], [5.379, 9.142, 15.258], [8.201, 5.135, 6.881], [9.337, 1.757, 5.451], [6.716, 5.608, 6.312], [2.64, 9.627, 11.975], [8.079, 3.522, 6.909], [2.84, 0.066, 7.083], [6.01, 0.874, 8.074], [4.242, 3.775, 9.986], [5.057, 2.26, 5.732], [9.622, 5.495, 6.111], [9.901, 3.933, 10.818], [6.401, 0.427, 11.127], [3.342, 8.028, 7.359], [1.396, 0.926, 5.004], [5.08, 5.308, 6.299], [3.625, 10.13, 10.818], [7.966, 7.586, 13.24], [7.493, 1.018, 7.395], [4.295, 7.357, 12.507], [3.694, 1.181, 10.46], [1.676, 6.366, 5.898], [2.762, 5.947, 9.791], [6.83, 9.898, 15.077], [8.876, 5.221, 10.775], [4.261, 6.503, 5.501], [3.5, 9.358, 9.437], [0.876, 4.599, 11.076], [0.707, 5.04, 6.248], [8.926, 8.989, 10.949], [0.707, 1.94, 7.276], [2.921, 2.927, 12.104], [5.08, 1.998, 7.345], [5.122, 9.956, 11.579], [8.841, 4.208, 21.281], [3.783, 2.933, 16.483], [6.308, 0.92, 14.638], [3.59, 1.621, 22.386], [7.09, 1.622, 22.388], [8.804, 4.781, 17.002], [5.339, 5.57, 22.761], [1.593, 8.192, 15.989], [5.447, 3.784, 19.074], [3.72, 8.142, 17.217], [9.202, 6.777, 18.711], [8.251, 4.645, 15.158], [0.086, 8.344, 21.005], [8.842, 2.766, 22.81], [3.589, 8.343, 21.002], [8.255, 6.398, 14.265], [7.816, 1.685, 18.424], [3.594, 5.622, 20.803], [5.349, 6.104, 15.423], [1.237, 6.915, 18.219], [7.084, 8.342, 21.003], [8.834, 9.456, 21.288], [7.088, 5.624, 20.803], [8.835, 0.322, 22.76], [2.608, 1.706, 18.384], [0.066, 5.097, 18.288], [5.337, 9.46, 21.291], [7.094, 3.093, 20.994], [1.839, 2.763, 22.804], [-0.021, 8.406, 18.747], [5.336, 9.667, 19.17], [7.375, 3.532, 18.294], [9.044, 4.115, 19.258], [0.09, 5.624, 20.801], [5.342, 4.21, 21.279], [5.338, 0.325, 22.767], [0.086, 6.867, 22.391], [1.972, 9.24, 19.146], [3.588, 6.868, 22.391], [5.37, 6.857, 19.245], [8.834, 8.012, 22.815], [3.588, 5.474, 17.72], [10.004, 2.187, 13.749], [1.75, 4.304, 19.24], [7.257, 7.376, 19.04], [0.088, 1.62, 22.385], [1.838, 5.568, 22.757], [3.592, 3.092, 20.993], [1.838, 0.321, 22.758], [0.086, 0.373, 20.802], [2.918, 5.228, 14.153], [6.978, -0.02, 18.217], [7.084, 6.867, 22.392], [-0.012, 1.341, 15.883], [1.819, 1.868, 16.443], [1.838, 9.455, 21.286], [3.456, 6.958, 18.892], [3.519, 3.652, 18.39], [1.173, 3.92, 16.817], [8.497, 9.221, 19.126], [-0.082, 9.175, 16.973], [2.862, 8.147, 14.406], [3.596, 0.373, 20.804], [1.838, 8.011, 22.814], [3.52, -0.101, 18.267], [7.893, 2.953, 13.98], [7.085, 0.373, 20.804], [0.09, 3.093, 20.991], [5.335, 8.014, 22.82], [1.842, 4.207, 21.279], [8.838, 5.57, 22.759], [5.34, 2.768, 22.806], [0.461, 9.161, 14.613], [1.323, 4.686, 15.14], [1.028, 6.403, 15.539], [2.777, 6.781, 13.263], [4.077, 9.456, 13.558], [5.349, 2.235, 16.046], [9.232, 0.397, 13.889], [9.779, 10.226, 15.518], [0.598, 9.65, 12.62], [5.334, 0.846, 17.229], [2.492, -0.071, 16.527], [10.106, 4.16, 14.597], [5.243, 7.62, 16.291], [7.915, 10.19, 16.263], [7.492, 8.933, 14.003], [1.095, 1.149, 12.845], [9.586, 2.874, 11.947], [4.698, 4.892, 14.322], [6.683, 8.023, 17.29], [1.81, 2.834, 14.503]]}, "run_times": ["melt and quench of 2 cells with the learned potential PET-MAD, 64 runs (164 atoms): 2,439 to 7,395 s each on 4 vCPUs (AMD EPYC, Intel Xeon).", "r²SCAN relaxation, 128 runs (164 atoms): 96 to 941 s each on 16 vCPUs (AMD EPYC, Intel Xeon).", "HSE06 single point, 4 runs (164 atoms): 360 to 808 s each on 16 vCPUs (AMD EPYC, Intel Xeon)."]}